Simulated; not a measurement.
{"formula": "Ni4PdPt4", "space_group": "I4/mmm", "property": "orbital make-up of the electronic states", "method": {"name": "r²SCAN, with Löwdin's projections of the states", "program": "our DFT code", "known_error": "In our tests on 61 crystals, our DFT code and VASP agreed within 0.05 eV on a centre and 1 point on a share nine times in ten, but another choice of orbitals often changes a share by 10 to 60% of itself, and typically moves a centre by 0.1 eV, or by 0.3 for an early metal's d and 0.7 for a metal's p."}, "notes": ["Our DFT code projects the states on free atoms' orbitals, made orthogonal by Löwdin's method, and our own script averages over energy, so counts and shares are approximate.", "A shell's centre is the mean energy of the middle 80% of its filled states, over all its element's atoms, and its marks are the means around their 10% and 90% points. Its count includes its share of the bonds, so a formally empty shell has one too.", "Energies are from the Fermi level, and states are counted down to −12 eV. A shell may have gaps between its marks, so its centre is a mean and needn't be a level. Weight in a distant band can pull a mark far out, and the centre too.", "Densities of states are of both spins, and are converged to about 5%, except beside narrow peaks and in dips. Those at the Fermi level are averaged over about 0.1 eV, so beside a steep edge they take in its tail.", "The rest of the states lies in shells that aren't named, such as most elements' outer s, or in no orbital, as between the atoms. Most metals' empty p shells aren't projected on, so their neighbours' counts and shares take in part of that weight.", "These states are calculated without spin–orbit coupling, which would split Pt 5d.", "The remaining notes are on the crystal's structure and ground state.", "r²SCAN can give a metal moments that are too large, or that the real one lacks, and can choose the wrong order."], "structure": {"cell": {"a": 8.077, "c": 3.696}, "sites": [["Ni", "8h", 0.3301, 0.3301, 0], ["Pd", "2a", 0, 0, 0], ["Pt", "8i", 0.3247, 0, 0]], "relaxed_in": "r²SCAN", "starting_structure": "a calculated one from the Alexandria database"}, "values": {"filled_shells": {"Ni 3d": {"electrons_per_atom": 8.7, "centre_eV": -2.14, "lower_mark_eV": -4.3, "upper_mark_eV": -0.6}, "Pd 4d": {"electrons_per_atom": 9.3, "centre_eV": -3.34, "lower_mark_eV": -5.5, "upper_mark_eV": -0.9}, "Pt 5d": {"electrons_per_atom": 9.0, "centre_eV": -3.57, "lower_mark_eV": -6.0, "upper_mark_eV": -0.9}}, "states_at_the_fermi_level_per_eV_per_atom": 1.2, "mean_states_per_eV_per_atom_in_ranges_from_the_fermi_level": {"−1.5 to 0 eV": 1.57, "−0.3 to 0 eV": 1.07, "0 to 0.3 eV": 1.24, "0 to 1.5 eV": 0.62}, "shares_at_the_fermi_level_percent": {"Ni 3d": 60, "Pt 5d": 25, "Pd 4d": 7, "the rest": 7}, "states_at_the_fermi_level_per_eV_per_atom_of_its_element": {"Ni 3d": 1.63, "Pd 4d": 0.8, "Pt 5d": 0.69}}, "ground_state": {"method": "r²SCAN", "program": "our DFT code", "energy_above_hull_meV_per_atom": 61, "magnetic_order": "ferromagnetic"}, "notes_on_the_results": {"notes": ["Within 1.5 eV of the Fermi level the density of states, per eV and atom and averaged over about 0.1 eV, is highest (2.18) at −1.25 eV. Within 1.5 eV of the Fermi level it is lowest (0.24) at +1.35 eV."]}, "run_times": {"this_property": ["Our DFT code, r²SCAN single point with density of states (9 atoms, 11×11×11 k-mesh, 20×20×20 k-mesh for the density of states, spin-polarised): 1.8 min on 16 vCPUs (AMD EPYC)."]}}